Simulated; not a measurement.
{"formula": "V6BC3", "space_group": "P2_1/m", "property": "relaxed structure and formation energy", "method": {"name": "r²SCAN", "program": "dft", "known_error": "On alloys and other crystals with few anions or none in our tests, it missed measured formation enthalpies by 0.05 eV per atom and volumes by 1.5% on average. Its competing phases and elements may have used any of our builds. Put on one zero, their energies agreed within 0.13 meV per atom in nine of ten, but about one magnetic run in fifty ended in another state."}, "notes": ["A learned potential took the relaxation's first steps, and DFT finished it. No distortion of lower symmetry was looked for, except any that an order of spins or orbitals brings, so the crystal may be unstable against one.", "The hull is built from a list of measured and predicted phases of these elements, in the same method. Most of those were relaxed by a learned potential and then loosely by DFT, which in a few left the potential's cell as it was.", "In our tests the cohesive energies of 22 transition metals missed by 0.4 eV per atom on average, and a compound carries its elements' errors in proportion.", "The states at the Fermi level are averaged over about 0.1 eV.", "A label such as V1 counts that element's sites, in the structure's order.", "The formation energy is relative to bcc V, α-rhombohedral B and graphite.", "Our list of phases has no other structure of this formula, so none was compared."], "values": {"formation_energy_eV_per_atom": -0.608, "energy_above_hull_meV_per_atom": 58, "cohesive_energy_eV_per_atom": 6.31, "band_gap_eV": 0.0, "states_at_fermi_level_per_eV_per_atom": 0.52, "unenhanced_sommerfeld_coefficient_mJ_per_K2_per_mol_of_atoms": 1.22, "density_g_per_cm3": 5.85, "volume_Å3_per_atom": 10.0, "magnetic_order": "none", "dimensions_of_bonding": 3, "is_polar": false, "nearest_neighbours_Å": {"V–C": 1.99, "V–B": 2.17}, "neighbours": {"V1": "4 C (2 at 2.01, 1 at 2.07 and 1 at 2.29 Å) and 10 V at 2.53 to 3.06 Å", "V2": "4 C (3 at 2.02 and 1 at 2.03 Å) and 13 V at 2.79 to 3.06 Å", "V3": "3 B (2 at 2.17 and 1 at 2.31 Å), 2 C at 2.20 Å and 11 V at 2.67 to 3.05 Å", "V4": "3 C (1 at 2.01 and 2 at 2.05 Å), 2 B at 2.25 Å and 11 V at 2.56 to 2.97 Å", "V5": "3 C (2 at 1.99 and 1 at 2.06 Å), 1 B at 2.37 Å and 10 V at 2.53 to 3.01 Å", "V6": "3 C (2 at 2.06 and 1 at 2.15 Å), 2 B at 2.28 Å and 11 V at 2.56 to 3.05 Å", "B": "8 V at 2.17 to 2.37 Å", "C1": "6 V at 2.02 to 2.07 Å", "C2": "6 V at 1.99 to 2.05 Å", "C3": "7 V at 2.01 to 2.29 Å"}, "lowest_mixture_of_other_formulas": [{"formula": "V2C", "space_group": "Pnma", "share_of_atoms": 0.525, "formation_energy_eV_per_atom": -0.572, "structure_is_by_analogy": true}, {"formula": "V6C5", "space_group": "P3_112", "share_of_atoms": 0.275, "formation_energy_eV_per_atom": -0.662, "structure_is_from": "the Materials Project"}, {"formula": "VB", "space_group": "Cmcm", "share_of_atoms": 0.2, "formation_energy_eV_per_atom": -0.917, "structure_is_from": "the Materials Project"}], "energy_above_that_mixture_meV_per_atom": 58}, "structure": {"cell": {"a": 8.405, "b": 2.968, "c": 8.56, "beta": 110.43}, "sites": [["V", "2e", 0.025, 0.25, 0.3874], ["V", "2e", 0.1111, 0.25, 0.9455], ["V", "2e", 0.3887, 0.25, 0.5419], ["V", "2e", 0.5752, 0.25, 0.9065], ["V", "2e", 0.705, 0.25, 0.2459], ["V", "2e", 0.7699, 0.25, 0.7332], ["B", "2e", 0.4451, 0.25, 0.2966], ["C", "2e", 0.0564, 0.25, 0.1581], ["C", "2e", 0.3408, 0.25, 0.9195], ["C", "2e", 0.8151, 0.25, 0.5013]], "relaxed_in": "r²SCAN", "before_relaxation": {"source": "a calculated one from the Alexandria database", "space_group": "P2_1/m", "cell": {"a": 8.451, "b": 2.981, "c": 8.606, "beta": 110.39}, "sites": [["V", "2e", 0.0256, 0.25, 0.3873], ["V", "2e", 0.1103, 0.25, 0.9448], ["V", "2e", 0.3887, 0.25, 0.5422], ["V", "2e", 0.5749, 0.25, 0.9064], ["V", "2e", 0.7054, 0.25, 0.2453], ["V", "2e", 0.7701, 0.25, 0.7333], ["B", "2e", 0.445, 0.25, 0.2965], ["C", "2e", 0.0572, 0.25, 0.1585], ["C", "2e", 0.3408, 0.25, 0.9201], ["C", "2e", 0.8135, 0.25, 0.5011]]}}, "notes_on_the_results": {"notes": ["Through its 2 to 4 C, each V shares edges with 1 to 5 V, and corners with 9 to 14 V (V–C–V 71 to 179°). That count leaves out B.", "The V₂C in the mixture lies 9 meV per atom below a measured form, which is in space group Pbcn (COD 1533881).", "No lower state came from starting with parallel or opposed spins."]}, "run_times": {"relaxation_and_ground_state": ["The learned potential PET-OMat, first guess at the structure, which DFT may not use (20 atoms): 9 s on 4 vCPUs (Intel Xeon).", "r²SCAN single point (20 atoms, 48 k-points, spin-polarised): 24 s on 4 vCPUs (AMD EPYC).", "r²SCAN single point, 20 runs: from 6 s (20 atoms, 192 k-points, light settings) to 31 s (40 atoms, 72 k-points, spin-polarised, light settings) on 16 vCPUs, summing to 5.5 min.", "r²SCAN relaxation (20 atoms, 192 k-points, 7 steps): 19 s on 16 vCPUs (AMD EPYC).", "r²SCAN single point with band energies (20 atoms, 216 k-points, bands at 306 k-points): 26 s on 16 vCPUs (AMD EPYC).", "Together these used 1.7 vCPU-hours."]}}